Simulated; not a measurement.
{"formula": "Ti13Ni2", "space_group": "P-1", "property": "relaxed structure and formation energy", "method": {"name": "r²SCAN", "program": "dft", "known_error": "On alloys and other crystals with few anions or none in our tests, it missed measured formation enthalpies by 0.05 eV per atom and volumes by 1.5% on average. Its competing phases and elements may have used any of our builds. Put on one zero, their energies agreed within 0.13 meV per atom in nine of ten, but about one magnetic run in fifty ended in another state."}, "notes": ["A learned potential took the relaxation's first steps, and DFT finished it. No distortion of lower symmetry was looked for, except any that an order of spins or orbitals brings, so the crystal may be unstable against one.", "The hull is built from a list of measured and predicted phases of these elements, in the same method. Most of those were relaxed by a learned potential and then loosely by DFT, which in a few left the potential's cell as it was.", "In our tests the cohesive energies of 22 transition metals missed by 0.4 eV per atom on average, and a compound carries its elements' errors in proportion.", "The states at the Fermi level are averaged over about 0.1 eV.", "A label such as Ti1 counts that element's sites, in the structure's order.", "The formation energy is relative to ω-Ti (lower in r²SCAN than its usual form) and ferromagnetic fcc Ni.", "Our list of phases has no other structure of this formula, so none was compared."], "values": {"formation_energy_eV_per_atom": -0.071, "energy_above_hull_meV_per_atom": 41, "cohesive_energy_eV_per_atom": 4.75, "band_gap_eV": 0.0, "states_at_fermi_level_per_eV_per_atom": 1.03, "unenhanced_sommerfeld_coefficient_mJ_per_K2_per_mol_of_atoms": 2.43, "density_g_per_cm3": 5.06, "volume_Å3_per_atom": 16.17, "magnetic_order": "none", "dimensions_of_bonding": 3, "is_polar": false, "nearest_neighbours_Å": {"Ti–Ni": 2.45, "Ti–Ti": 2.7}, "neighbours": {"Ti1": "2 Ni at 2.58 Å and 12 Ti at 2.70 to 3.19 Å", "Ti2": "2 Ni at 2.51 and 2.53 Å and 10 Ti at 2.74 to 3.21 Å", "Ti3": "11 Ti at 2.70 to 3.10 Å and 1 Ni at 3.06 Å", "Ti4": "2 Ni at 2.45 and 2.58 Å and 11 Ti at 2.71 to 3.21 Å", "Ti5": "12 Ti (11 at 2.71 to 2.98 and 1 at 3.36 Å)", "Ti6": "11 Ti at 2.74 to 3.06 Å and 2 Ni at 2.83 and 3.14 Å", "Ti7": "1 Ni at 2.47 Å and 12 Ti at 2.79 to 3.36 Å [1 more Ni at 3.35 Å]", "Ni": "9 Ti at 2.45 to 3.14 Å"}, "shortest_distances_of_other_pairs_Å": {"Ni–Ni": 3.75}, "lowest_mixture_of_other_formulas": [{"formula": "Ti", "share_of_atoms": 0.6}, {"formula": "Ti2Ni", "space_group": "Fd-3m", "share_of_atoms": 0.4, "formation_energy_eV_per_atom": -0.28, "structure_is_from": "the Materials Project"}], "energy_above_that_mixture_meV_per_atom": 41}, "structure": {"cell": {"a": 5.367, "b": 7.06, "c": 7.112, "alpha": 66.04, "beta": 80.47, "gamma": 83.85}, "sites": [["Ti", "1a", 0, 0, 0], ["Ti", "2i", 0.1119, 0.4738, 0.7173], ["Ti", "2i", 0.1921, 0.2404, 0.1502], ["Ti", "2i", 0.2543, 0.945, 0.5897], ["Ti", "2i", 0.3002, 0.6564, 0.9757], ["Ti", "2i", 0.4029, 0.3941, 0.3899], ["Ti", "2i", 0.5026, 0.1415, 0.7906], ["Ni", "2i", 0.0586, 0.7846, 0.3827]], "relaxed_in": "r²SCAN", "before_relaxation": {"source": "a calculated one from the Alexandria database", "space_group": "P-1", "cell": {"a": 5.384, "b": 7.06, "c": 7.134, "alpha": 66.2, "beta": 80.37, "gamma": 83.73}, "sites": [["Ti", "1a", 0, 0, 0], ["Ti", "2i", 0.1155, 0.4767, 0.7222], ["Ti", "2i", 0.1954, 0.2386, 0.1511], ["Ti", "2i", 0.2561, 0.9421, 0.5886], ["Ti", "2i", 0.302, 0.6577, 0.9757], ["Ti", "2i", 0.3974, 0.3964, 0.3908], ["Ti", "2i", 0.4966, 0.1397, 0.7924], ["Ni", "2i", 0.0592, 0.784, 0.381]]}}, "notes_on_the_results": {"notes": ["The relaxed crystal is itself among the listed phases, one from Alexandria.", "No lower state came from starting with parallel or opposed spins. The first, coarse run had moments, which died in the relaxation."]}, "run_times": {"relaxation_and_ground_state": ["The learned potential PET-OMat, first guess at the structure, which DFT may not use (15 atoms): 9 s on 4 vCPUs (AMD EPYC).", "r²SCAN single point, 23 runs: from 9 s (15 atoms, 150 k-points, light settings) to 3.3 min (30 atoms, 80 k-points, spin-polarised, light settings) on 16 vCPUs (AMD EPYC), summing to 17 min.", "r²SCAN relaxation, 2 runs (15 atoms, 175 k-points, spin-polarised, 8 steps): 2.1 min each on 16 vCPUs (AMD EPYC).", "r²SCAN single point with band energies (15 atoms, 200 k-points, bands at 466 k-points): 31 s on 16 vCPUs (AMD EPYC).", "Together these used 5.9 vCPU-hours."]}}